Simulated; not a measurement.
{"formula": "Ba2LaInO5", "space_group": "Cmc2_1", "property": "dielectric response", "method": {"name": "r²SCAN perturbation theory, at 0 K", "program": "dft", "known_error": "In our tests against measurements, in r²SCAN, electronic permittivities of main-group and closed-shell compounds were typically 4% too high (65 crystals), and static ones from 20 to 40 were 16% off (20, mostly measured at room temperature)."}, "notes": ["The indices and the reflectance, at normal incidence, hold well below the gap and above the vibrations, and the polarisability is by Clausius and Mossotti's relation. A single permittivity is a mean over directions, and the single index and the reflectance follow from the mean electronic permittivity. The principal indices are listed lowest first, and the birefringence is their spread.", "Tensors have x along a and y in the plane of a and b, and a Born tensor is that of the atom at its site's listed position, with a row for each direction of the field. An element's sites are numbered in the structure's order.", "The listed frequencies are harmonic, at Γ and transverse, with each degenerate set given once. Stability away from Γ wasn't calculated.", "The static permittivity is for a cell that keeps its shape, so it leaves out any part from a piezoelectric strain.", "The remaining notes are on the crystal's structure and ground state.", "The gap in r²SCAN is typically 20 to 30% too narrow, by our tests."], "caution": "Some of these results are doubtful; see the notes after them.", "structure": {"cell": {"a": 3.704, "b": 14.863, "c": 11.48}, "sites": [["Ba", "4a", 0, 0.1029, 0], ["Ba", "4a", 0, 0.1366, 0.3992], ["La", "4a", 0, 0.2174, 0.6815], ["In", "4a", 0, 0.4775, 0.2341], ["O", "4a", 0, 0.0491, 0.6519], ["O", "4a", 0, 0.2786, 0.043], ["O", "4a", 0, 0.3267, 0.3053], ["O", "4a", 0, 0.3774, 0.6946], ["O", "4a", 0, 0.4903, 0.91]], "relaxed_in": "r²SCAN", "starting_structure": "a calculated one from the Alexandria database"}, "values": {"static_permittivity": 20.2, "electronic_permittivity": 4.15, "ionic_permittivity": 16.1, "refractive_index": 2.04, "principal_refractive_indices": [1.979, 2.062, 2.068], "birefringence": 0.089, "reflectance_below_the_gap": 0.117, "electronic_polarisability_Å3_per_formula_unit": 19.3, "static_permittivity_tensor": [[21.3, 0, 0], [0, 20.9, 0], [0, 0, 18.5]], "electronic_permittivity_tensor": [[4.28, 0, 0], [0, 4.25, 0], [0, 0, 3.92]], "born_charges_e": [{"site": "Ba1", "mean": 2.65, "tensor": [[2.46, 0, 0], [0, 2.75, 0.16], [0, 0.24, 2.75]]}, {"site": "Ba2", "mean": 2.65, "tensor": [[2.84, 0, 0], [0, 2.64, 0.16], [0, 0.2, 2.47]]}, {"site": "La", "mean": 4.03, "tensor": [[4.65, 0, 0], [0, 4.15, -0.21], [0, -0.22, 3.29]]}, {"site": "In", "mean": 3.09, "tensor": [[3.08, 0, 0], [0, 3.52, -0.1], [0, 0, 2.68]]}, {"site": "O1", "mean": -2.32, "tensor": [[-2.55, 0, 0], [0, -2.61, -0.1], [0, -0.01, -1.81]]}, {"site": "O2", "mean": -2.69, "tensor": [[-3.22, 0, 0], [0, -2.19, 0.16], [0, 0.03, -2.67]]}, {"site": "O3", "mean": -2.56, "tensor": [[-2.88, 0, 0], [0, -2.48, -0.19], [0, -0.21, -2.3]]}, {"site": "O4", "mean": -2.5, "tensor": [[-1.94, 0, 0], [0, -3.34, -0.11], [0, -0.27, -2.24]]}, {"site": "O5", "mean": -2.35, "tensor": [[-2.45, 0, 0], [0, -2.43, -0.17], [0, -0.06, -2.17]]}], "infrared_active_frequencies_cm-1": [51, 66, 69, 72, 72, 82, 92, 101, 104, 112, 116, 125, 128, 143, 146, 181, 184, 187, 194, 201, 212, 224, 224, 246, 249, 259, 267, 291, 309, 326, 336, 338, 342, 378, 425, 428, 446, 481, 500, 500, 523, 541], "permittivity_that_each_adds": [0.3, 0.2, 0.51, 0.0, 0.02, 0.02, 0.22, 0.04, 0.01, 0.73, 1.63, 0.22, 0.01, 0.84, 0.65, 0.17, 0.01, 1.28, 0.09, 2.14, 0.12, 0.29, 1.64, 1.4, 1.16, 1.23, 0.01, 0.22, 0.03, 0.08, 0.09, 0.24, 0.24, 0.05, 0.01, 0.0, 0.0, 0.05, 0.02, 0.13, 0.01, 0.01], "other_optical_frequencies_cm-1": [46, 53, 80, 110, 186, 230, 250, 286, 500], "highest_polar_longitudinal_frequency_cm-1": 558}, "ground_state": {"method": "r²SCAN", "program": "dft", "energy_above_hull_meV_per_atom": 53, "magnetic_order": "none"}, "notes_on_the_results": {"notes": ["The k-mesh may be coarse for the vibrations. It wasn't refined further, since a small error in their forces would change the static permittivity by under 4%.", "Of the 16.1 that the ions add to the mean permittivity, 2.14 comes from the vibration at 201 cm⁻¹ (kinetic energy 68% O and 27% La), 1.64 from that at 224 cm⁻¹ (94% O) and 1.63 from that at 116 cm⁻¹ (37% Ba, 34% In and 21% O). The lowest vibration that adds 0.1 or more is at 51 cm⁻¹ (59% Ba, 19% La and 14% In), and adds 0.30. The polar vibrations' mean frequency, weighted by what each adds and taken over inverse squares, is 144 cm⁻¹.", "The lowest optical vibration's kinetic energy is 47% La, 29% Ba and 15% In, and the highest one's 92% O."]}, "run_times": {"this_property": ["r²SCAN DFPT Γ-point phonons, permittivity and Born charges with their ground state (18 atoms, 48 k-points, further k-points of its own for the field's response): 40 s on 16 vCPUs (AMD EPYC)."]}}